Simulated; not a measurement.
{"formula": "BeZnSn2As4", "space_group": "I-4", "property": "Pockels effect", "method": {"name": "r²SCAN perturbation theory for χ⁽²⁾, the Raman tensors, the Born charges and the vibrations at Γ, in a clamped cell at 0 K and at low optical frequency", "program": "The DFT code, with our own scripts for combining those by Veithen, Gonze and Ghosez's formula", "known_error": "In our tests on three crystals whose gaps in r²SCAN are under 1.5 eV, CdSe's r was 0.9 times the measured one, GaAs's 1.4 times, and CuCl's had the wrong sign."}, "notes": ["r is in Voigt's notation, with x, y and z along a, b and c. Symmetry gives the entries that aren't listed, and all change sign in the inverted crystal.", "Each largest value is over all polarisations of the light and directions of the field. The field's sense, which isn't given, is the one that makes r positive, and its parts' signs follow that.", "A field E changes the refractive index n by −n³rE/2.", "The values leave out spin–orbit coupling.", "The remaining notes are on the crystal's structure and ground state.", "With spin–orbit coupling a gap in r²SCAN is usually too narrow, so it needn't be nearer the real one than the gap without."], "values": {"largest_r_pm_per_V": 1.96, "largest_n3r_pm_per_V": 85.5, "largest_n3r_over_the_permittivity_along_the_field_pm_per_V": 5.94, "of_the_largest_r": {"light_polarised": "at θ = 56° from z and φ = −37° from x", "field": "at θ = 51° from z and φ = −31° from x", "electrons_part_pm_per_V": 2.73, "ions_part_pm_per_V": -0.77, "clamped_permittivity_along_the_field": 14.4, "vibrations_that_give_most": [{"frequency_cm-1": 226, "part_pm_per_V": -0.5, "kinetic_energy": "60% on As, 27% on Sn and 13% on Zn"}, {"frequency_cm-1": 230, "part_pm_per_V": -0.41, "kinetic_energy": "59% on As and 32% on Sn"}, {"frequency_cm-1": 452, "part_pm_per_V": -0.35, "kinetic_energy": "93% on Be"}]}, "r_pm_per_V": {"r63": -1.69, "r41": -1.54, "r51": 0.62, "r13": 0.48}, "electrons_parts_pm_per_V": {"r63": -2.27, "r41": -2.35, "r51": 0.56, "r13": 0.54}, "ions_parts_pm_per_V": {"r63": 0.57, "r41": 0.81, "r51": 0.06, "r13": -0.06}, "refractive_indices_for_light_polarised": {"across c": 3.538, "along c": 3.475}}, "structure": {"cell": {"a": 5.73, "c": 11.554}, "sites": [["Be", "2a", 0, 0, 0], ["Zn", "2c", 0, 0.5, 0.25], ["Sn", "2b", 0, 0, 0.5], ["Sn", "2d", 0, 0.5, 0.75], ["As", "8g", 0.2119, 0.2362, 0.1197]], "relaxed_in": "r²SCAN", "starting_structure": "a calculated one from the Open Quantum Materials Database"}, "ground_state": {"method": "r²SCAN", "program": "dft", "energy_above_hull_meV_per_atom": 5, "magnetic_order": "none"}, "notes_on_the_results": {"notes": ["The electrons' response keeps r²SCAN's own gap, which is about 0.8 eV on its k-mesh, though a mesh can miss the band edges. The cell is clamped, as above its acoustic resonances, so the part that a piezoelectric strain adds is left out.", "The product n³r is largest for about the same light and field as r.", "The ratio of n³r to the clamped permittivity along the field is largest for about the same light and field as r.", "The remaining notes are on the crystal's structure and ground state.", "At its size, the gap in r²SCAN is typically 20 to 40% too narrow, by our tests, and can be under half the real one."]}, "run_times": {"this_property": ["r²SCAN DFPT Raman tensors and χ⁽²⁾ with their ground state (8 atoms, 4×4×4 k-mesh, 9×9×9 k-mesh for the density and further k-points of its own for the field's response): 21 min on 16 vCPUs (AMD EPYC).", "r²SCAN DFPT Γ-point phonons, permittivity and Born charges with their ground state (8 atoms, 200 k-points, further k-points of its own for the field's response): 5.3 min on 4 vCPUs (Intel Xeon 6975P-C).", "Together these used 6.0 vCPU-hours."]}}